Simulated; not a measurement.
{"formula": "Ba3Al2Bi4", "space_group": "C2/c", "property": "Bader charges", "method": {"name": "r²SCAN+rVV10, with Bader's analysis of the density", "program": "our DFT code", "known_error": "In our tests on over 100 crystals, our DFT code's and VASP's mean charges of an element differed by 0.01 e in the median, and by about 0.3 e at most, in perchlorates, where our DFT code's match a calculation with all the electrons."}, "notes": ["Sites are numbered by element in the order of the structure's list, and are given only where an element's atoms differ by 0.05 e or more.", "A Bader charge is not an oxidation state: in a salt it's usually smaller, and in an alloy it also counts how the atoms share the space.", "Our own script averages the atoms' charges, and gives any maximum of the density on a bond between two like atoms of a non-metal or metalloid to those atoms.", "The values leave out spin–orbit coupling.", "The remaining notes are on the crystal's structure and ground state.", "The ground state's two gaps alone don't show whether spin–orbit coupling has inverted the bands.", "Without spin–orbit coupling, the gap in r²SCAN+rVV10 of a compound of Pb, Bi or Po can be far wider than the real one, as it is in PbTe and Bi₂Te₃.", "With spin–orbit coupling a gap in r²SCAN+rVV10 is usually too narrow, unless the bands are inverted, so it needn't be nearer the real one than the gap without."], "values": {"mean_charges_e": {"Ba": 1.3, "Al": 1.38, "Bi": -1.67}, "charges_of_unlike_sites_e": {"Bi1": -1.69, "Bi2": -1.64}, "mean_basin_volumes_Å3": {"Ba": 31.4, "Al": 14.3, "Bi": 54.3}}, "structure": {"cell": {"a": 15.232, "b": 11.763, "c": 7.589, "beta": 90.78}, "sites": [["Ba", "4e", 0, 0.0995, 0.25], ["Ba", "8f", 0.125, 0.3744, 0.5438], ["Al", "8f", 0.2057, 0.1227, 0.9296], ["Bi", "8f", 0.1155, 0.3228, 0.029], ["Bi", "8f", 0.1589, 0.0838, 0.5816]], "relaxed_in": "r²SCAN+rVV10", "starting_structure": "a guess, made by putting other elements into a known structure and scaling its cell"}, "ground_state": {"method": "r²SCAN+rVV10", "program": "our DFT code", "energy_above_hull_meV_per_atom": 30, "magnetic_order": "none"}, "run_times": {"this_property": ["Our DFT code, r²SCAN+rVV10 single point with Bader charges (18 atoms, 72 k-points): 26 s on 16 vCPUs (AMD EPYC)."]}}